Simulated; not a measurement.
{"formula": "MgRh2Sn4", "space_group": "R-3m", "property": "Bader charges", "method": {"name": "r²SCAN, with Bader's analysis of the density", "program": "our DFT code", "known_error": "In our tests on over 100 crystals, our DFT code's and VASP's mean charges of an element differed by 0.01 e in the median, and by about 0.3 e at most, in perchlorates, where our DFT code's match a calculation with all the electrons."}, "notes": ["Sites are numbered by element in the order of the structure's list, and are given only where an element's atoms differ by 0.05 e or more.", "A Bader charge is not an oxidation state: in a salt it's usually smaller, and in an alloy it also counts how the atoms share the space.", "Our own script averages the atoms' charges, and gives any maximum of the density on a bond between two like atoms of a non-metal or metalloid to those atoms.", "Electrons between the atoms, as in an electride, count as an atom's unless the density has a maximum there.", "The values leave out spin–orbit coupling."], "values": {"mean_charges_e": {"Mg": 1.53, "Rh": -1.19, "Sn": 0.21}, "charges_of_unlike_sites_e": {"Sn1": 0.52, "Sn2": -0.09}, "mean_basin_volumes_Å3": {"Mg": 7.4, "Rh": 22.5, "Sn": 25.2}}, "structure": {"cell": {"a": 4.395, "c": 27.497}, "sites": [["Mg", "3a", 0, 0, 0], ["Rh", "6c", 0, 0, 0.0989], ["Sn", "6c", 0, 0, 0.2], ["Sn", "6c", 0, 0, 0.3965]], "relaxed_in": "r²SCAN", "starting_structure": "a calculated one from the Alexandria database"}, "ground_state": {"method": "r²SCAN", "program": "our DFT code", "energy_above_hull_meV_per_atom": 27, "magnetic_order": "none"}, "run_times": {"this_property": ["Our DFT code, r²SCAN single point with Bader charges (7 atoms, 722 k-points): 24 s on 4 vCPUs (AMD EPYC)."]}}